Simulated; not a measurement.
{"formula": "BaZrO3", "space_group": "I4/mcm", "property": "point defect", "of": {"defect": "N on O's site", "site": ["O", "4a", 0, 0, 0.25]}, "method": {"name": "r²SCAN supercell at one k-point, searched from several starting structures in PBEsol, relaxed in VASP, given its energies by single points in our DFT code, corrected for its size, and set against HSE06's band edges", "program": "VASP 6.6.1 for the supercells' structures, with our DFT code for their energies, our DFT code for the band edges and the permittivity, and pydefect 0.10.1 for the correction", "known_error": "Twenty-four acceptors' levels were 0.26 eV from measured ones on average, and mostly too deep; formation energies were 0.5 eV off for Schottky and Frenkel pairs, nearly all in halides, and a like calculation of neutral oxygen vacancies was 0.8 eV off. All those tests but the oxygen vacancies' had VASP's energies for the supercells, and not our DFT code's. The cells weren't relaxed again in our DFT code, which would usually change the energies only slightly. A capture's relaxation and emission peak are more sensitive to that."}, "notes": ["The remaining notes are on the crystal's structure and ground state.", "The gap in r²SCAN is typically 20 to 30% too narrow, by our tests."], "caution": "Some of these results are doubtful; see the notes after them.", "values": {"host_band_gap_eV": 4.7, "stable_charges": null, "transition_levels": [{"charges": "+3/+2", "above_valence_band_eV": null, "below_conduction_band_eV": null}, {"charges": "+2/+1", "above_valence_band_eV": null, "below_conduction_band_eV": null}, {"charges": "+1/0", "above_valence_band_eV": null, "below_conduction_band_eV": null}, {"charges": "0/-1", "above_valence_band_eV": 1.91, "below_conduction_band_eV": 2.79}], "formation_energy_with_fermi_level_at_valence_band_top_eV": {"+3": null, "+2": null, "+1": null, "0": 1.95, "-1": 3.86}, "formation_energy_with_fermi_level_in_mid_gap_eV": 1.51, "growth_for_these_energies": {"favours_the_defect": "most", "chemical_potentials_from_elements_at_0_K_eV": {"N": -1.03, "O": -4.63}, "in_equilibrium_with": ["N₂ gas at 1000 K and 1 bar", "solid BaZrN₂ from the Materials Project"]}, "unpaired_electrons": {"+3": null, "+2": null, "+1": 0, "0": 1, "-1": 0}, "capture_of_a_carrier": {"charge_before": 0, "captures": "electron", "zero_phonon_line_eV": 2.79, "relaxation_energy_eV": null, "mean_phonon_energy_meV": null, "huang_rhys_factor": null, "classical_barrier_to_nonradiative_capture_eV": null, "emission_peak_if_radiative_eV": null, "emission_width_at_300_K_eV": null}}, "structure": {"cell": {"a": 5.946, "c": 8.412}, "sites": [["Ba", "4b", 0, 0.5, 0.25], ["Zr", "4c", 0, 0, 0], ["O", "4a", 0, 0, 0.25], ["O", "8h", 0.2429, 0.7429, 0]], "relaxed_in": "r²SCAN", "starting_structure": "a calculated one from the Materials Project"}, "ground_state": {"method": "r²SCAN", "program": "our DFT code", "energy_above_hull_meV_per_atom": 0, "magnetic_order": "none"}, "notes_on_the_results": {"notes": ["Charges from +3 to −1 were calculated, in a supercell of 60 atoms whose images lie 10.3 Å apart. There, at one mean-value k-point, away from Γ, VASP relaxed 17 defect structures with PBEsol, and then, with r²SCAN, the best at each charge that the defect held. A relaxation stops, often at its first step in the second functional, once it is predicted to gain under 4 meV more in the first or 8 meV in the second, and that gain is counted. One that runs out of steps may have up to 50 meV left. The size correction (after Kumagai and Oba) uses a static permittivity of 53. Of two sites it is on the one that is lowest at a charge of −1, by 0.02 eV in PBEsol. Its other charges were started only there, and on another site its levels may differ.", "Aligned by the mean electrostatic potential, HSE06's valence-band top lies 0.72 eV below r²SCAN's, and its conduction-band bottom 0.28 eV above r²SCAN's, whose gap is 3.69 eV with the supercell's settings. Unless it is said below, a deep level stays put while those edges move, so its depth changes by that edge's shift.", "The formation energies and levels are from single points in our DFT code with r²SCAN, at the same k-point, on the structures that VASP relaxed: the perfect cell's and the defect's at charges of +3, +2, +1, 0 and −1. The elements' energies are our DFT code's too, as the chemical potentials are. The structures, the spins, the orbitals that decide which states count and the relaxation that follows a capture are VASP's. So are r²SCAN's own gap and band edges above.", "At a charge of −1, it has 2 Zr at 2.05 Å, where O had 2 Zr at 2.10 Å. At a charge of 0, with one unpaired electron and 70% of the atoms' spin on one N, it has 2 Zr at 2.17 Å and 4 Ba at 2.93 to 3.04 Å, where O had 2 Zr at 2.10 Å and 4 Ba at 2.97 Å. At a charge of +2, with one unpaired electron and 84% of the atoms' spin on one N and one O, it has 1 O at 1.37 Å and 1 Zr at 2.24 Å, where O had 2 Zr at 2.10 Å (of which 1 Zr is now 2.31 Å away), and one O atom has moved 1.6 Å towards the defect's site. At a charge of +3, with two unpaired electrons and 84% of the atoms' spin on one N and one O, it has 1 O at 1.28 Å, where O had 2 Zr at 2.10 Å (of which 2 Zr are now 2.39 Å away), and lies 0.4 Å off the site, and one O atom has moved 1.4 Å towards the defect's site.", "At a charge of 0 the defect can capture an electron from the conduction-band bottom, which frees 2.79 eV. The energy that the atoms then give to phonons is too sensitive to the small forces that were left on the initial structure, so it isn't given, and nor is what follows from it. Any error in HSE06's gap passes into these energies.", "The closed shell at a charge of +1 came out unstable beside a stable open one, from whose structure it wasn't started. So a lower form or spin of it may have been missed, and its energy and levels aren't settled.", "These numbers aren't settled, and are only for information. With the Fermi level at the valence-band top, the formation energy came out at 0.87 eV at a charge of +1.", "N₂ and O₂ are taken as no richer than at 1000 K and 1 bar, and all else is at 0 K. With the Fermi level near enough to the valence-band top, or less than 0.84 eV below the conduction-band bottom, its energy is below zero, so it would form until it had pushed the Fermi level back.", "Its structure at a charge of +1 isn't described here, and may differ by bonds that are broken or made. No charge more positive than +3 was calculated, though it may reach one, so a level may be missing, and the formation energy too high. Each charge's spin was chosen in PBEsol, at a k-point that splits degenerate levels, so a higher one may be the true one. Only the nearest neighbours are listed, so longer bonds may be left out. HSE06 often makes so wide a gap too narrow, by a few tenths of an eV or, in the widest, by over 2 eV, so levels may lie further from one edge or both than is given, and one just inside the true gap may be missed. The edges' error also passes into the formation energies of charged states, and of those with a shallow or localised carrier.", "With two or more holes, this defect may have a lower structure than the search found, since the atoms around it can then bond or move in more ways than were tried. So the values that this is likeliest to change aren't given, and the others are for the structures that were found."]}, "run_times": {"this_property": ["Our DFT code, r²SCAN single point, 8 runs: from 7 s (10 atoms, 75 k-points) to 40 s (60 atoms, 1 k-point, spin-polarised, charged cell) on 4 vCPUs, summing to 3.1 min.", "Our DFT code, HSE06 single point (10 atoms, 75 k-points): 12 s on 16 vCPUs (AMD EPYC).", "Our DFT code, r²SCAN single point with band energies (10 atoms, 5×5×5 k-mesh, bands at 4 k-points): 5 s on 4 vCPUs (AMD EPYC).", "Our DFT code, r²SCAN DFPT Γ-point phonons, permittivity and Born charges with their ground state (10 atoms, 75 k-points, further k-points of its own for the field's response): 11 s on 16 vCPUs (AMD EPYC).", "pydefect, finite-size charge corrections, 20 runs: 2 to 3 s each on 4 vCPUs, summing to 49 s.", "Its runs, timed or not, include those on the perfect crystal, and any on an element, but not those behind its hull of competing phases."]}}